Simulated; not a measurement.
{"property": "XPS core-level shifts at a defect", "host": "bixbyite In₂O₃", "formula": "In2O3", "space_group": "Ia-3", "defect": "W on a site of In next to Zn on a site of In", "symbol": "W_In–Zn_In(+2)", "charge": 2, "series": ["Core-level shifts of W in bixbyite In₂O₃", "Core-level shifts of Zn in bixbyite In₂O₃", "Core-level shifts of the host's atoms around a guest on a site of In next to Zn on a site of In in bixbyite In₂O₃"], "method": "Every value is calculated by DFT, and not measured, in the plane-wave PAW program VASP 6.6.1. The cell has 160 sites, on a lattice from r²SCAN in our DFT code, with one mean-value k-point, a cutoff of 410 eV, a finer grid for the density than usual and the PAW files In_d, O, W_sv and Zn. The start is the lowest state of this charge in an earlier search of many sites, shapes and spins, in r²SCAN and HSE06. Its relaxation is in the meta-GGA r²SCAN, as a closed shell. That state's bonds, charges and core levels are used to choose at most three atoms, within 5.5 Å of the defect. On that structure, r²SCAN, the screened hybrid HSE06 and the GGA PBEsol give each one's binding energy as the difference of two total energies (ΔSCF), without and with a whole core hole. Its electron leaves the cell, the valence electrons relax, and the atoms and the other core electrons are held. The hole has no spin, and there is no spin–orbit coupling. Such an energy holds a constant of the PAW file, so only its shift is given, from a reference in the same supercell. Our own code aligns each cell with the perfect one by its far atoms' core levels, and takes out the potential of a charged defect's images, as Kumagai and Oba's point charges (Phys. Rev. B 89, 195205) in the crystal's calculated static permittivity. Bader charges are from critic2, with the smooth valence density summed in the whole density's basins, so they can differ from all-electron ones. The warm-ups start from neutral atoms' density, which in a charged cell draws a harmless warning from VASP's mixer (BRMIX).", "definitions": "A positive shift is to a higher binding energy. It's that between two peaks of one sample, with one Fermi level, in the limit of few defects. A defect that moves the Fermi level also moves all the peaks together, which isn't counted. A charged defect's own potential is counted, with no screening by free carriers or by a nearby defect of the other sign. The initial-state part is from the Kohn–Sham core level in the ground state, and the screening part is the rest, which is negative where the electrons screen the hole better than at the reference. The final state is the one that an SCF with a closed shell reached, and there are no satellites, widths or intensities. Few atoms lie beside a dilute defect, so a shift doesn't show that its peak could be seen. A small v is a vacancy.", "lab_check": "This method missed its lab check, whose mark was a mean miss of 25%. On 36 shifts of a host's atom with one or two known bonds changed, r²SCAN's mean miss was 0.63 eV, or 56% of the measured shifts' mean size (59% in HSE06 and 52% in PBEsol). Of the 34 that were measured at 0.3 eV or more, it gave 33 the right sign and 1 almost no shift, but it gave the smaller shift of Si–H in silicon the wrong sign. All are lines of O, C, Si, Ge or As, so no metal's line was checked, and none was measured at a lone defect in a bulk crystal. They are of the same bond at a surface, at an interface or in a film, where its strain, screening and charge differ. Our shift was too large in 13 of the 14 where our defect was charged (mostly O–H), and too small in 15 of the 22 where it was neutral. On 6 shifts between two forms of a guest, mostly in heavily doped or implanted samples, r²SCAN's mean miss was 2.55 eV (89%), with every sign right. Most of that miss is from two shifts in SiO₂ between forms of opposite charge, which it made about 2.5 times too large.", "known_error": "In our tests in r²SCAN, a cell about twice as large moved 35 shifts at 16 charged defects by a mean 0.02 eV (1.5% of their mean size) and at most 0.08, and 12 shifts at 6 neutral ones by a mean 0.04 eV (6%) and at most 0.15, at a deep defect in silicon. A cutoff of 600 eV with harder PAW files for the light elements moved 20 shifts by a mean 0.01 eV (0.7%). Like atoms' core levels in the perfect cells differ by up to 0.04 eV, and mostly by under 0.01, so a shift of under 0.1 eV means little. Searching 61 defects again, with three times the random moves, found a lower state at 7 of their 183 stable charges (4%).", "lines": [{"line": "W 4f", "atom": "W1", "which": "the defect's own W", "neighbours_in_r²SCAN": "6 O at 1.83 to 2.14 Å", "Bader_charge_in_r²SCAN_e": 3.03, "against": "the line of W_In(+3) in the same crystal", "shift_eV": {"r²SCAN": -0.52, "HSE06": -0.54, "PBEsol": -0.5}, "agreement_between_methods": "The three methods agree on the sign. They span 0.04 eV, or 8% of their mean size.", "parts_in_r²SCAN_eV": {"initial_state": -0.55, "screening": 0.03}, "alignment_and_images_included_in_r²SCAN_eV": -0.4, "reference_sites_in_r²SCAN": [{"neighbours": "6 O at 1.88 to 2.11 Å", "Bader_charge_e": 3.02}]}, {"line": "Zn 2p", "atom": "Zn2", "which": "the defect's own Zn", "neighbours_in_r²SCAN": "4 O at 1.96 to 2.15 Å", "Bader_charge_in_r²SCAN_e": 1.33, "against": "the line of Zn_In(-1) in the same crystal", "shift_eV": {"r²SCAN": 1.34, "HSE06": 1.38, "PBEsol": 1.33}, "agreement_between_methods": "The three methods agree on the sign. They span 0.05 eV, or 4% of their mean size.", "parts_in_r²SCAN_eV": {"initial_state": 1.53, "screening": -0.19}, "alignment_and_images_included_in_r²SCAN_eV": 0.83, "reference_sites_in_r²SCAN": [{"neighbours": "6 O at 2.16 to 2.17 Å", "Bader_charge_e": 1.36}]}, {"line": "O 1s", "atom": "O3", "which": "the O whose bonds the defect changes most, or one of several such, which is on or near a site of its own, 1.8 Å from the nearest part of the defect", "neighbours_in_r²SCAN": "1 W at 1.83 Å and 2 In at 2.37 Å", "Bader_charge_in_r²SCAN_e": -1.13, "against": "the line of O in the perfect crystal", "shift_eV": {"r²SCAN": 1.57, "HSE06": 1.63, "PBEsol": 1.43}, "agreement_between_methods": "The three methods agree on the sign. They span 0.20 eV, or 13% of their mean size.", "parts_in_r²SCAN_eV": {"initial_state": 1.74, "screening": -0.17}, "alignment_and_images_included_in_r²SCAN_eV": 0.44, "reference_sites_in_r²SCAN": [{"neighbours": "4 In at 2.13 to 2.23 Å", "Bader_charge_e": -1.29}]}], "structure_in_r²SCAN": {"shape": "One W lies on a 6-fold site of In, with 6 O at 1.83 to 2.14 Å. One Zn lies 0.40 Å from a 6-fold site of In, with 4 O at 1.96 to 2.15 Å. Those two atoms are 3.72 Å apart. The site of In that holds W is of kind 2 of 2, which has 6 O at 2.13 to 2.23 Å in the perfect crystal. The site of In that holds Zn is of kind 2 of 2, which has 6 O at 2.13 to 2.23 Å in the perfect crystal.", "largest_force_eV_per_Å": 0.03, "triplet_above_the_closed_shell_at_this_structure_and_k_point_eV": 2.23, "nearest_and_most_shifted_atoms": {"columns": "atom, x, y and z (Å from the defect's middle), Bader charge (e), and initial-state shift (eV; In 3d, O 1s, W 4f and Zn 2p) from its own site in the perfect crystal, or for one of the defect's own atoms from its reference", "rows": ["W1 -0.235 -1.189 1.413 +3.03 -0.55", "Zn2 0.235 1.189 -1.413 +1.33 +1.53", "O3 1.170 -0.404 0.536 -1.13 +1.74", "O4 -0.751 -2.435 0.085 -1.19 +1.62", "O5 -0.772 -0.052 2.867 -1.21 +1.47", "O6 1.132 -2.097 2.481 -1.24 +1.30", "O7 -1.001 2.546 -2.099 -1.28 +0.33", "O8 -1.552 -0.061 0.491 -1.21 +1.07", "O9 1.210 2.395 -0.157 -1.27 +0.57", "O10 1.674 0.202 -2.406 -1.27 +0.59", "O11 -1.431 -2.548 2.551 -1.27 +1.04", "O12 -1.063 -0.199 -2.409 -1.27 +0.56", "In13 0.414 -1.201 -3.612 +1.94 +0.49", "In14 -2.419 1.334 -3.292 +1.94 +0.41", "In15 -2.461 -1.167 -1.132 +1.94 +0.86", "In16 2.637 -1.223 -1.142 +1.95 +0.73", "In17 -2.476 -1.247 3.998 +1.94 +0.86"]}, "references": {"W_In(+3)": "One W lies on a 6-fold site of In, with 6 O at 1.88 to 2.11 Å. The site of In that holds W is of kind 2 of 2, which has 6 O at 2.13 to 2.23 Å in the perfect crystal.", "Zn_In(-1)": "One Zn lies on a 6-fold site of In, with 6 O at 2.16 to 2.17 Å. The site of In that holds Zn is of kind 1 of 2, which has 6 O at 2.18 Å in the perfect crystal."}, "primitive_cell_Å": ["5.0785 5.0785 5.0785", "5.0785 -5.0785 -5.0785", "-5.0785 5.0785 -5.0785"], "supercell_matrix": [[-1, 1, 0], [-1, -1, -2], [-1, -2, -1]], "nearest_image_Å": 14.4}, "run_times": ["r²SCAN relaxation in VASP, with core levels and a triplet's single point, 3 runs (160 atoms): 1,009 to 1,909 s each on 16 vCPUs (AMD EPYC, Intel Xeon).", "r²SCAN relaxation of the perfect cell in VASP, with core levels (160 atoms): 517 s on 16 vCPUs (AMD EPYC).", "r²SCAN single point in VASP, and its Bader charges in critic2, 4 runs (160 atoms): 517 to 1,088 s each on 16 vCPUs (AMD EPYC, Intel Xeon).", "r²SCAN single points without a core hole and with each, in VASP, from a semilocal warm-up, 4 runs (160 atoms): 1,301 to 3,093 s each on 16 vCPUs (Intel Xeon).", "HSE06 single point without a core hole, in VASP, from a semilocal warm-up, 4 runs (160 atoms): 1,789 to 2,797 s each on 16 vCPUs (AMD EPYC, Intel Xeon).", "HSE06 single point with a core hole, in VASP, from a semilocal warm-up, 6 runs (160 atoms): 1,771 to 3,051 s each on 16 vCPUs (AMD EPYC, Intel Xeon).", "PBEsol single points without a core hole and with each, in VASP, from a semilocal warm-up, 4 runs (160 atoms): 456 to 1,443 s each on 16 vCPUs (AMD EPYC).", "PBEsol single point without a core hole, in VASP, from a semilocal warm-up (160 atoms): 293 s on 16 vCPUs (Intel Xeon)."]}